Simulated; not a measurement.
{"formula": "Ce2PuSb2N2", "space_group": "C2/m", "property": "electric field gradients and quadrupole couplings", "method": {"name": "r²SCAN", "program": "dft", "known_error": "In our tests on 74 crystals, none a known magnet or with a U, 83 quadrupole couplings lay typically 10% from the measured ones, but small ones can be far off, and in four salts with nearly degenerate d orbitals Fe's Mössbauer splittings were mostly 1.6 to 3 times too large."}, "notes": ["The gradients are for atoms at rest. Vzz is the tensor's principal value of largest size. A coupling is the size of eQVzz/h, for the isotope's tabulated quadrupole moment Q (Stone, IAEA, INDC(NDS)-0833, 2021).", "Spin–orbit coupling is left out, which can move the gradients at and beside Ce, Pu and Sb. In our tests it moved some heavy elements' by next to nothing, and Bi's in Bi₂Se₃ by over half.", "The gradients are those of the magnetic state, whose order, uneven filling of the orbitals or slight distortion can give a site a gradient or an asymmetry that the structure's symmetry forbids. Where it makes a site's atoms differ, the largest is given. An NQR line leaves out the hyperfine field of that order, which would split it.", "The remaining notes are on the crystal's structure and ground state.", "r²SCAN leaves the 4f electron of trivalent Ce at the Fermi level, which can make an insulator a metal. A partly filled 4f shell has several states in r²SCAN, and a calculation can end in one that is up to 0.1 eV per atom above the lowest.", "A partly filled 5f shell has several states in r²SCAN, and a calculation can end in one that is up to 0.1 eV per atom above the lowest, with another gap and another ranking of the magnetic orders.", "r²SCAN puts the filled 5f levels of plutonium too high and the empty ones too low, so the real gap may be much wider than r²SCAN's.", "r²SCAN can choose the wrong magnetic order, or give one to a crystal that really has none."], "caution": "The crystal's structure or ground state is in some doubt; see the notes after the results.", "values": {"sites": {"Ce": {"Vzz_1e21_V_per_m2": null}, "Pu": {"Vzz_1e21_V_per_m2": null}, "Sb": {"Vzz_1e21_V_per_m2": 24.9, "asymmetry": 0.07, "Vzz_axis": "towards a neighbouring Sb", "isotope": "121Sb", "quadrupole_coupling_size_MHz": 327, "highest_NQR_line_MHz": 98.1}, "N": {"Vzz_1e21_V_per_m2": -0.46, "asymmetry": 0.65, "isotope": "14N", "quadrupole_coupling_size_MHz": 0.227, "highest_NQR_line_MHz": 0.207}}}, "structure": {"cell": {"a": 12.482, "b": 4.068, "c": 7.3, "beta": 119.51}, "sites": [["Ce", "4i", 0.2035, 0, 0.7718], ["Pu", "2a", 0, 0, 0], ["Sb", "4i", 0.4427, 0, 0.6464], ["N", "4i", 0.1998, 0, 0.0794]], "relaxed_in": "r²SCAN", "starting_structure": "a calculated one from the Alexandria database"}, "ground_state": {"method": "r²SCAN", "program": "dft", "energy_above_hull_meV_per_atom": 16, "magnetic_order": "antiferromagnetic"}, "notes_on_the_results": {"notes": ["In 10²¹ V/m², Vzz comes out as +16.9 (asymmetry 0.68) at Ce and −72.5 (asymmetry 0.09) at Pu. That isn't given as a value, since the f shell may be partly filled, and this calculation can't be relied on for which of its orbitals are filled.", "By Löwdin's projections, Sb's p orbital along the axis of Vzz holds 1.03 electrons, and the two across it 1.25 each on average. These counts move charge from anions to cations, so they compare only between sites with like neighbours, and to about 0.03 electron. In our tests such counts followed large changes of a gradient, but not always those of about 10%.", "The remaining notes are on the crystal's structure and ground state.", "The ground state's moments on plutonium are the spins alone, without the orbital moments that spin–orbit coupling brings. The real moments on plutonium, and their order, may be quite different, or they may vanish."]}, "run_times": {"this_property": ["r²SCAN single point with electric field gradients (14 atoms, 144 k-points, spin-polarised): 57 s on 16 vCPUs (Intel Xeon).", "r²SCAN single point (14 atoms, 144 k-points, spin-polarised): 62 s on 16 vCPUs (Intel Xeon).", "Together these used 32 vCPU-minutes."]}}